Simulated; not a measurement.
{"formula": "Y2TeSe2", "space_group": "Immm", "property": "point defect", "of": {"defect": "Se vacancy"}, "method": {"name": "DD-RSH-CAM supercell at one k-point, with the atoms held where r²SCAN+rVV10 left them after a search in PBEsol, and corrected for its size", "program": "VASP 6.6.1, with our DFT code for the band gap and the permittivities, and pydefect 0.10.1 for the correction", "known_error": "Seven anion vacancies' levels were 0.2 eV from measured ones on average."}, "notes": ["Charges from +2 to 0 were calculated, in a supercell of 50 atoms whose images lie 12.0 Å apart. There, at one mean-value k-point, away from Γ, VASP relaxed six defect structures with PBEsol, and then, with r²SCAN+rVV10, the best at each charge that the defect held. A relaxation stops, often at its first step in the second functional, once it is predicted to gain under 4 meV more in the first or 8 meV in the second, and that gain is counted. One that runs out of steps may have up to 50 meV left. The size correction (after Kumagai and Oba) uses a static permittivity of 11.9 to 16.4 by axis.", "The remaining notes are on the crystal's structure and ground state.", "The gap in r²SCAN+rVV10 is typically 20 to 30% too narrow, by our tests.", "With spin–orbit coupling a gap in r²SCAN+rVV10 is usually too narrow, so it needn't be nearer the real one than the gap without."], "caution": "Some of these results are doubtful; see the notes after them.", "values": {"host_band_gap_eV": 2.42, "stable_charges": [2, 1, 0], "further_charges_may_be_stable": true, "transition_levels": [{"charges": "+2/+1", "above_valence_band_eV": 1.55, "below_conduction_band_eV": 0.87}, {"charges": "+1/0", "above_valence_band_eV": 2.03, "below_conduction_band_eV": 0.38}]}, "structure": {"cell": {"a": 4.225, "b": 5.631, "c": 13.301}, "sites": [["Y", "4i", 0, 0, 0.1658], ["Te", "2b", 0, 0.5, 0.5], ["Se", "4j", 0.5, 0, 0.3096]], "relaxed_in": "r²SCAN+rVV10", "starting_structure": "a calculated one, made by putting other elements into a structure from the Materials Project or the Crystallography Open Database and relaxing it with the learned potential PET-OMat"}, "ground_state": {"method": "r²SCAN+rVV10", "program": "our DFT code", "energy_above_hull_meV_per_atom": 14, "magnetic_order": "none"}, "notes_on_the_results": {"notes": ["VASP then ran DD-RSH-CAM on three of the defect's structures and on the perfect cell, with the atoms held. Those are the states that were stable in r²SCAN or might become so, and the hybrid hasn't tested any other charge. The valence-band top is the perfect cell's highest level, moved by r²SCAN's step from its k-point to the true top, and the gap of 2.4 eV is DD-RSH-CAM's by our DFT code. These values leave out spin–orbit coupling, which narrows the ground state's gap by 0.15 eV. DD-RSH-CAM's share of exact exchange falls from 100% at short range to 15% at long range, which is the inverse of the crystal's electronic permittivity, and is half way between at 0.4 Å.", "As the Fermi level rises through the gap, the defect's charge goes from +2 to +1, then 0. (+2/+1) lies 1.55 eV above the valence-band top and 0.87 eV below the conduction-band bottom. (+1/0) lies 2.03 eV above the valence-band top and 0.38 eV below the conduction-band bottom. No negative state was found to be stable in the gap.", "Counting from the valence-band top, the study from r²SCAN+rVV10's energies, in HSE06's gap of 2.1 eV, has (+2/+1) at 1.25 eV; (+1/0) at 1.82 eV. That puts (+2/+1) 0.89 eV and (+1/0) 0.31 eV below HSE06's conduction-band bottom.", "At a charge of +2, its 4 nearest Y (at first 2.84 Å away) move about 0.3 Å outwards. At a charge of +1, with one unpaired electron and 80% of the atoms' spin on four Y, its 4 nearest Y (at first 2.84 Å away) move about 0.1 Å outwards. At a charge of 0, its 4 nearest Y (at first 2.84 Å away) move about 0.05 Å inwards.", "No run was made at a negative charge, since the search stops where PBEsol shows no level of the defect's own for more electrons, so such a state isn't ruled out."]}, "run_times": {"this_property": ["Our DFT code, r²SCAN DFPT permittivity and Born charges with their ground state (5 atoms, 96 k-points, further k-points of its own for the field's response): 31 s on 4 vCPUs (Intel Xeon 6975P-C).", "Our DFT code, RPA@r²SCAN dielectric matrix at one q-point with its ground state (5 atoms, 9 k-points, 660 empty bands, 150 eV screening cutoff): 12 s on 16 vCPUs (Intel Xeon).", "Our DFT code, DD-RSH-CAM single point (5 atoms, 72 k-points): 29 s on 16 vCPUs (Intel Xeon).", "Our DFT code, DD-RSH-CAM's screened stand-in single point with band energies (5 atoms, 72 k-points, bands at 5 k-points): 66 s on 16 vCPUs (Intel Xeon).", "Our DFT code, r²SCAN single point, 2 runs (5 atoms): 6 s (64 k-points) and 6 s (240 k-points) on 4 vCPUs.", "Our DFT code, r²SCAN single point with band energies, 2 runs (5 atoms, 64 k-points): 5 s (bands at 9 k-points) and 10 s (bands at 78 k-points) on 4 vCPUs.", "Our DFT code, HSE06 single point with band energies (5 atoms, 72 k-points, bands at 5 k-points): 83 s on 16 vCPUs (Intel Xeon).", "Our DFT code, r²SCAN single point with band energies (5 atoms, 135 k-points, bands at 4 k-points): 10 s on 4 vCPUs (Intel Xeon).", "Our DFT code, r²SCAN DFPT Γ-point phonons, permittivity and Born charges with their ground state (5 atoms, 96 k-points, further k-points of its own for the field's response): 27 s on 16 vCPUs (Intel Xeon).", "pydefect, finite-size charge corrections, 8 runs: 2 to 3 s each on 4 vCPUs, summing to 19 s.", "Its runs, timed or not, include those on the perfect crystal, and the semilocal search for the defect's structures."]}}